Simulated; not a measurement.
{"formula": "CaNiSiN", "space_group": "P4/nmm", "property": "surface energy and work function", "of": {"face": "(1 0 1)", "termination": "Ca, with Ni at 0.45 Å beneath it as cut"}, "method": {"name": "r²SCAN on a slab", "program": "dft", "known_error": "In our r²SCAN tests, work functions were 0.2 eV too low on average and up to 0.7 (37 faces of 16 crystals), and five elements' mean surface energies within 21% of measurement; compounds' are untested."}, "notes": ["The slab has no spin, so any moment that Ni would take up at the face is left out.", "The surface stress is rough: in our test on one face of a metal, it went from 0.8 to 1.9 N/m with the mesh and the thickness.", "The cut breaks 11.9 Ca–N (2.54 Å), 11.9 Ca–Si (3.07 Å), 6.0 Ni–Ni (2.54 Å) and 6.0 Ni–Si (2.28 Å) bonds per nm², for the two new faces together.", "The slab is bare and stoichiometric. A learned potential (PET-OMat) chose its cut and starting positions, from which r²SCAN relaxed it. A reconstruction may have been missed, and no other thickness was tried."], "values": {"surface_energy_J_per_m2": 1.5, "work_function_eV": 2.69, "tensile_surface_stress_averaged_over_directions_N_per_m": -0.1, "outer_atoms_move_out_from_slab_middle_A": {"Ca": -0.24}}, "structure": {"origin_choice": 2, "cell": {"a": 3.592, "c": 8.622}, "sites": [["Ca", "2c", 0.25, 0.25, 0.3636], ["Ni", "2a", 0.75, 0.25, 0], ["Si", "2c", 0.25, 0.25, 0.8371], ["N", "2c", 0.25, 0.25, 0.6415]], "relaxed_in": "r²SCAN", "starting_structure": "a calculated one, made by putting other elements into a structure from the Materials Project or the Crystallography Open Database and relaxing it with the learned potential PET-OMat", "slab": {"atoms": 32, "thickness_A": 13.3, "surface_cell": {"a": 3.59, "b": 9.34, "gamma": 90.0}}}, "ground_state": {"method": "r²SCAN", "program": "dft", "energy_above_hull_meV_per_atom": 4, "magnetic_order": "none"}, "run_times": {"this_property": ["The learned potential PET-OMat, first guess at the structure, which DFT may not use (8 atoms): 6 s on 4 vCPUs (AMD EPYC).", "The learned potential PET-OMat, screening and relaxations of candidate slabs, 3 runs (at most 112 atoms): from 33 s (1 face) to 4.2 min (13 faces) on 16 vCPUs, summing to 5.5 min.", "r²SCAN relaxation in a fixed cell (16 atoms, 121 k-points, cell with vacuum, 4 steps): 24 s on 4 vCPUs (Intel Xeon 6975P-C).", "r²SCAN relaxation in a fixed cell, 2 runs (cell with vacuum, 5 steps): 35 s (24 atoms, 55 k-points) and 60 s (32 atoms, 44 k-points) on 16 vCPUs (Intel Xeon).", "r²SCAN single point, 4 runs: from 29 s (16 atoms, 256 k-points, cell with vacuum) to 99 s (8 atoms, 1,920 k-points) on 4 vCPUs (Intel Xeon), summing to 3.8 min.", "r²SCAN single point, 2 runs (cell with vacuum): 41 s (24 atoms, 112 k-points) and 67 s (32 atoms, 96 k-points) on 16 vCPUs (Intel Xeon).", "Together these used 2.6 vCPU-hours.", "These runs were for 3 cuts of its faces together."]}}